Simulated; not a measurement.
{"film": "amorphous In–Hf oxide (In:Hf = 5:1)", "defect": "one H in an oxygen vacancy", "series": "Single H atoms in oxygen vacancies in amorphous In–Hf oxide (In:Hf = 5:1), from site to site", "method": "Plane-wave PAW DFT in our DFT code, at the one k-point (¼, ¼, ¼) and at the film's own fixed lattice. r²SCAN found the structures, with the middle of a smooth cutoff at 330 eV in the searches and then at 540 eV. HSE06, DD-PBE0 and HISS are single points at those structures, at 510 eV. DD-PBE0 has 1/ε∞ = 0.243 of exact exchange, by the film's calculated ε∞, and HISS is a double range-separated hybrid. An even number of electrons was relaxed without spin, and then tested for a lower magnetic state in r²SCAN, but in the hybrids only at saddles with a narrow gap. \"HSE06, relaxed\" is no single point, but has each structure converged again in HSE06. At each charge DFT relaxed starting structures about the site, and for a full shell that stayed there a learned potential proposed more. The lowest form at the site was taken, which needn't be the lowest in the cell. Where hops were searched, it then settled, step by step, into any lower minimum that it reaches with its electrons kept, either over less than 0.2 eV or, if that minimum is no hop away, by a way no higher than its lowest hop. Values are for the settled form unless they say otherwise. Only forms with the H on metal were searched, and a hydroxyl beside trapped electrons may lie lower, as one did by 1.1 eV in r²SCAN in a cell of amorphous SnO₂. Further electrons count as the defect's if a metal within 4.2 Å of the H has a good share of them, so their trap may be a new bond beside it. Some starts at −1 moved metals, an O or the H by 1 to 3 Å to make room for one, and how fast such a form arises is unknown. The learned potential followed up only the first round of those starts, and only where that gave a new or lower form. A formation energy has the Fermi level at the conduction edge, counts O from ½O₂ and H from ½H₂ at rest, and has Kumagai and Oba's correction for a charge's images. A level (q/q′) is the Fermi level at which those charges tie. Levels are counted from the same method's conduction edge in the perfect cell, with its atoms at rest, so a negative one is in the gap and a positive one in the band. That edge is at Γ, from a 2×2×2 mesh. Electrons that spread over more than a quarter of the atoms are the band's, and give no value. Atoms' shares and charges, lengths and harmonic wavenumbers are r²SCAN's. A free energy adds the ideal gas and three modes for each atom that comes or goes, and no other change in the film's vibrations or edges. To see whether the glass itself had relaxed, each full shell's form was undone, with any missing O put back in the best of up to 25 holes. A form one hop away wasn't, and may include such a gain. It's the end of one of the lowest few hops, and others may end lower. A metal counts as bonded to O and to H within 2.65 and 2.45 Å for In and 2.75 and 2.45 Å for Hf. A bond to O is broken or made if it passes that by 0.15 Å on both sides. Coordinates are in Å from the O, the vacant site, the H or the middle of two H.", "film's_making": "The film is modelled by 6 cubic and periodic cells of 155 atoms, with no surface and no hydrogen of their own. They're fully oxidised (In at +3, Hf at +4), so no cation dopes them, and they have no carriers. A learned potential cooled each from a melt, at 30 K/ps from 1,900 to 700 K, at no pressure. Its cations began mixed at random, and cells so small can't show whether they would separate. 5 more of this film's cells were dropped for beginning to crystallise. r²SCAN relaxed the cells to zero pressure, though a cube keeps a shear stress, mostly of 1 to 2 GPa, and aged them: it put a vacancy (neutral, and +2) or a proton at each O, or a hydride beside each metal atom, relaxed, undid that and relaxed again, and kept forms that were over 0.04 eV lower with no O–O or metal–metal bond. A wider search can still find lower ones. A sputtered or ALD film isn't made so, and its structure may differ.", "known_errors": "A random sample of defects was repeated, across some tens of amorphous oxides of In or Sn with various other cations. At the same structures, 34 r²SCAN levels differed in VASP by 0.03 eV, and 70 formation energies by 0.05 (root mean squares; 2 and 4% of the gap). From each method's conduction edge, 136 levels lay on average 0.53 eV higher in r²SCAN than in the RPA with G₀W₀'s edge, and 0.38 higher in HSE06 (20 and 14% of G₀W₀'s gap). DD-PBE0's and HISS's differed from the RPA's by 2 and 4% of it (root mean squares), though their gaps are 19 and 23% wider. None of those was a one-electron level, or that of a hydroxyl's own search. The following tests are of the same methods in amorphous In–Ga–Zn oxides, and not in this film. At 34 sites r²SCAN's search was repeated with twice the effort and another seed. Of their 60 forms, 49 kept their energy within 0.05 eV. Seven came out lower, by up to 0.4 eV (about 30% of r²SCAN's gap), and four higher, by up to 0.75. Forms in five compositions were relaxed again in cells eight times as large, in r²SCAN at the lower cutoff and with no new search. Some bare vacancies then gave their electrons to the band, and fell by 0.4 to 1.5 eV (30% of r²SCAN's gap or more), so the small cell can hold forms that a film wouldn't. They were all three neutral ones whose filled level lay within 0.3 eV of the conduction edge, three of 13 from there to 0.7, and seven of nine at +1 within 0.6, but none of 13 deeper forms. With electrons kept at the defect, 39 levels moved by 0.05 eV (root mean square; 4% of that gap), and 81 formation energies by 0.06, but 20 others, in which more than five atoms move over 0.5 Å, by 0.18 (15%). Those tests were made before starts that rearrange the film were added at −1. With about twice the starts, that form's energy then stayed within 0.05 eV at 11 of 16 sites, fell at two, by up to 0.7 eV (about half of r²SCAN's gap), and rose at three, by up to 0.5. In cells eight times as large, 20 forms with two electrons trapped beside one H were relaxed again too. Five of the nine whose filled level lay over r²SCAN's conduction edge or within 0.3 eV of it gave them to the band, but none of 11 deeper ones. With their electrons kept, their levels moved by 0.05 eV (root mean square; 3% of r²SCAN's gap).", "lab_check": "Nothing that this method gives for defects in this film has been checked against measurements. Against six measured amorphous oxides with Sn or Mg, HSE06's gaps were on average 31% too narrow, and HISS's and DD-PBE0's 12 and 15% off (root mean squares). What follows is of the same method in oxides of In, Ga and Zn alone. We found no measured thermodynamic level or formation energy of this defect in an amorphous film, so those and their trends with composition are unchecked. In crystalline ZnO, r²SCAN makes H on an O site a shallow donor, as is observed. Five of hydrogen's harmonic wavenumbers in crystalline ZnO and In₂O₃ were 5.3% from measured ones in r²SCAN (root mean square, with the stretches' anharmonicity taken out), which just misses our bar of 5%. This defect's two were 8% low and 5% high. HSE06's gap of amorphous InGaZnO₄ is 21% under measured ones, and DD-PBE0's and HISS's are 8 to 9% over.", "cell": {"atoms": "In50 Hf10 O95", "side_Å": 12.74, "film's_density_g/cm³": 7.47}, "site": "cell 4, site 113 (In4), an O that was chosen at random, apart from its cell's others", "that_O_in_the_perfect_film": {"its_metals_(and_how_many_O_each_has)": "In at 2.15 Å (5 O), In at 2.17 Å (6 O), In at 2.20 Å (6 O), In at 2.35 Å (6 O)", "Bader_charge_e": -1.3, "electron's_potential_energy_over_the_mean_at_O_eV": -0.12, "atoms_within_3.5_Å_xyz": "O 0.00 0.00 0.00; In 0.19 -2.08 0.48; In -1.43 0.70 1.47; In -0.92 0.44 -1.95; In 1.19 2.02 0.06; O -2.41 1.11 -0.43; O 0.35 2.32 -1.78; O 2.19 -1.88 0.71; O -0.51 -0.80 2.82; O -0.45 2.69 1.29; O 0.08 -2.68 -1.53; O 2.44 1.23 1.51; O 0.68 -0.10 -3.19; O 2.85 1.26 -1.23; O -2.96 -1.00 1.36; In 3.43 -0.33 0.25; O -2.40 -1.11 -2.27"}, "cell's_gap_eV": {"r²SCAN": 1.6, "HSE06": 2.51, "DD-PBE0": 3.15, "HISS": 3.37, "HSE06, relaxed": 2.57}, "calculated_static_permittivity_in_the_correction": 18.2, "charges": [{"charge": "+1", "starting_structures": "28", "hydrogen_is": "H on metal", "hydrogen": [{"nearest_O_Å": 2.536, "its_metals": "In at 2.05 Å (5 O), In at 2.11 Å (5 O), In at 2.30 Å (5 O)", "Bader_charge_e": -0.53}], "from_the_chosen_site_Å": 0.29, "film's_change": {"furthest_move": "O by 0.48 Å", "bonds_broken": "1 In–O"}, "atoms_within_3.5_Å_xyz": "H 0.00 0.00 0.00; In -0.81 0.59 -1.79; In 0.28 -1.95 0.76; In -1.31 0.88 1.68; O -2.20 1.24 -0.22; O -0.30 -0.77 2.58; O 0.17 -2.46 -1.30; In 1.41 2.49 0.24; O 2.28 -1.62 0.84; O 0.45 2.46 -1.56; O 0.82 0.08 -2.98; O -0.30 2.82 1.48; O -2.32 -0.94 -2.10; O 2.52 1.45 1.68; O -2.88 -0.82 1.56; O 2.97 1.51 -1.02", "H's_wavenumbers_cm⁻¹": [1118, 810, 625], "formation_energy_eV": {"r²SCAN": 3.38, "HSE06": 3.27, "DD-PBE0": 3.57, "HISS": 3.85, "HSE06, relaxed": 3.27}, "of_which_the_images'_correction_in_r²SCAN_eV": 0.07, "to_add_for_a_free_energy_eV": {"for its O, against 0.2 bar of O₂": {"100 °C": -0.39}, "for its H, against 0.05 bar of H₂": {"100 °C": 0.27, "250 °C": 0.39}, "note": "Those two gases can't be in equilibrium together. In H₂, water sets a far lower potential for O, which wasn't calculated."}}, {"charge": "0", "starting_structures": "4, of which 4 gave electrons to the conduction band", "no_form": "r²SCAN found none here, and the hybrids weren't tried."}, {"charge": "−1", "starting_structures": "68, of which 45 gave electrons to the conduction band, 5 trapped their charge elsewhere in the film and 2 went to another place or bonding", "hydrogen_is": "H on metal", "hydrogen": [{"nearest_O_Å": 2.504, "its_metals": "In at 1.86 Å (5 O), In at 1.95 Å (5 O)", "Bader_charge_e": -0.48}], "trapped_electrons": {"of_the_highest_filled_level": "In with 3 O has 26% (and gains 0.84 e), In with 5 O has 9% (and gains 0.27 e)", "closest_of_those_metals": "In–In at 3.15 Å, against 3.67 in the perfect film"}, "from_the_chosen_site_Å": 0.88, "film's_change": {"furthest_move": "In by 0.55 Å", "move_over_0.5_Å": "1 In and 1 O", "bonds_broken": "1 In–O", "bonds_made": "1 In–O"}, "atoms_within_3.5_Å_xyz": "H 0.00 0.00 0.00; In -1.62 0.14 0.91; In 0.94 1.63 -0.50; O 2.23 0.70 0.90; O -0.77 2.28 0.70; In -0.32 -2.55 -0.62; O -2.54 0.44 -1.05; O -0.80 -1.33 2.34; In -1.19 -0.27 -2.62; O 0.07 1.68 -2.37; O 1.68 -2.44 0.05; O 2.58 0.71 -1.81; In 3.07 -0.96 -0.40", "H's_wavenumbers_cm⁻¹": [1368, 1070, 662], "trapped_electrons'_Kohn–Sham_level_eV": {"r²SCAN": -0.05, "HSE06": -0.48, "DD-PBE0": -1.09, "HISS": -0.86, "HSE06, relaxed": -0.58}, "formation_energy_eV": {"r²SCAN": 5.19, "HSE06": 4.8, "DD-PBE0": 4.52, "HISS": 4.94, "HSE06, relaxed": 4.77}, "of_which_the_images'_correction_in_r²SCAN_eV": 0.04, "to_add_for_a_free_energy_eV": {"for its O, against 0.2 bar of O₂": {"100 °C": -0.39}, "for its H, against 0.05 bar of H₂": {"100 °C": 0.31}, "note": "Those two gases can't be in equilibrium together. In H₂, water sets a far lower potential for O, which wasn't calculated."}}], "level_(+1/−1)_from_the_conduction_edge_eV": {"r²SCAN": 0.9, "HSE06": 0.77, "DD-PBE0": 0.48, "HISS": 0.55, "HSE06, relaxed": 0.75}, "stable_charge_at_the_conduction_edge,_before_any_hop": {"r²SCAN": "+1", "HSE06": "+1", "DD-PBE0": "+1", "HISS": "+1", "HSE06, relaxed": "+1"}, "those_methods_agree_on_it": true, "formation_energy_of_this_site's_vacancy_with_no_H,_before_any_settling_elsewhere,_by_charge_eV": {"+2": {"r²SCAN": 3.22, "HSE06": 3.21, "DD-PBE0": 3.8, "HISS": 4.17, "HSE06, relaxed": 3.21}, "0": {"r²SCAN": 3.84, "HSE06": 3.54, "DD-PBE0": 3.55, "HISS": 3.99, "HSE06, relaxed": 3.54}}, "energy_of_filling_it_from_H₂,_for_each_H,_with_electrons_at_the_conduction_edge_eV": {"from charge 0 to +1": {"r²SCAN": -0.45, "HSE06": -0.27, "DD-PBE0": 0.02, "HISS": -0.14, "HSE06, relaxed": -0.27}, "from charge +2 to +1": {"r²SCAN": 0.16, "HSE06": 0.06, "DD-PBE0": -0.23, "HISS": -0.32, "HSE06, relaxed": 0.06}}, "notes": ["At charge −1, in r²SCAN, the highest filled level lies over the conduction edge or within 0.3 eV of it, so in a larger cell the band may take its electrons."], "note_on_the_runs": "A run of rough relaxations has up to four, with the time of all and the steps of the longest.", "run_times": ["rough r²SCAN relaxations of a search, in our DFT code, 33 runs (155 atoms): 69 to 1,538 s each on 4 vCPUs (AMD EPYC, Intel Xeon).", "relaxations with a learned potential, and not DFT, 2 runs (155 atoms): 5 to 7 s each on one shared H100.", "r²SCAN relaxation and single point, in our DFT code, 3 runs (155 atoms): 322 to 857 s each on 8 vCPUs (AMD EPYC, Intel Xeon).", "single points in HSE06, DD-PBE0, HISS, with the search for lower states, in our DFT code, 3 runs (155 atoms): 42 to 59 s each on one H100.", "HSE06 relaxation and single point, in our DFT code, 3 runs (155 atoms): 23 to 29 s each on one H100.", "r²SCAN force constants by finite differences, in our DFT code, 3 runs (155 atoms): 220 to 397 s each on 8 vCPUs (AMD EPYC, Intel Xeon).", "the molecule O₂ in each method, in our DFT code (2 atoms): 53 s on one H200.", "the molecule H₂ in each method, in our DFT code (2 atoms): 69 s on one H200.", "single points in r²SCAN, HSE06, DD-PBE0, HISS, with the search for lower states, in our DFT code (155 atoms): 185 s on one H100.", "single points in HSE06, with the search for lower states, in our DFT code (155 atoms): 44 s on one H100."]}